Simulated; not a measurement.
{"what": "The passage of one H₂ molecule from the gas through graphene with a six-atom hole (one ring) whose 6 rim atoms are replaced by O.", "series": ["Gases through graphene with a six-atom hole (one ring) whose 6 rim atoms are replaced by O (the gas changes)", "H₂ through openings in graphene (the opening changes)"], "method": "Plane-wave PAW DFT in VASP 6.6.1, with Gaussian smearing of 0.05 eV, and a correction of the energy for the cell's dipole. Structures, and every value that names no other method, are from r²SCAN+rVV10 on a shifted 2×2 k-mesh, at its own lattice constant. Structures, paths and vibrations are on quicker settings (450 eV, coarser grids and softer datasets), and the values under energies are single points at 500 eV. At each minimum and top the next lower total moment was tried too. So was the next higher, if the free guest and the empty sheet have that much, if moments were opposed, or if the gap for turning a spin was under 1.2 eV. Where a low-lying state had two or more unpaired electrons on separate atoms, one start with those opposed was tried as well. The values of HSE06+D3(BJ), rev-vdW-DF2, RPBE+D3(0) are single points at those structures, from r²SCAN+rVV10's lowest spin state and any of another total within 0.4 eV, and not their own minima or saddles. D3 is added by the library dftd3, with no three-body term. Each value under energies includes the change that r²SCAN+rVV10 gave on a shifted 4×4 k-mesh. The periodic cell is neutral, with one guest, and the sheet free-standing, with no substrate or field. Spin is collinear, with no spin–orbit coupling. Energies are static, with no zero-point or thermal terms, except where they say so.", "search": "The learned potential PET-MAD-S 1.6 proposed the structures. It relaxed the gas from 36 random places and turns within the sheet, each at a fixed height and within 3.0 Å of the defect's middle, and from ten above it. From 2 of the lowest of those in which the gas and the sheet stayed whole, it pulled the gas out to both sides, which gave 2 whole ways through. r²SCAN+rVV10 followed the lowest 2 unlike ones from end to end, by our own optimiser: each image was relaxed across the path, with a spring to its proposed place, and the saddles of any highest humps were then converged with no spring. A saddle's order was tested only in the gas's own vibrations. Minima were relaxed in r²SCAN+rVV10 with every atom free and the cell fixed. No way was tried on which the gas comes out in pieces or changes atoms with the sheet, and reactions weren't searched for, so a lower route or minimum may exist.", "lab_check": "This kind missed four of its five marks against measurements, in r²SCAN+rVV10, one of them only for want of two rates. The barriers out of bilayer silica's cage for Ar, Kr and Xe are 1% under, 11% over and 22% over those that we infer from release temperatures on Ru (Zhong et al., Adv. Funct. Mater. 29, 1806583), so their rise from Ar to Xe is 57% too steep. Ten wells on graphene are 19% deeper in all than values scaled from graphite's, and neon's twice as deep. Three wells' heights are within 4%. Of twelve measured limits on rates through perfect sheets, ten are met, and for two we have no rate. We found no measured barrier for a known vacancy, boundary or hole, so those are unchecked.", "known_errors": "The search can miss a lower path or minimum. Eight random cases were searched again, harder and from another seed: seven gave the same within 2 meV, and one a top 16% higher. In cells 1.8 times as large, three cases on graphene and h-BN had tops and wells within 7%. The other functionals are at the main one's lattice constant, so part of their spread is strain. In graphene and h-BN, RPBE gains about 0.8 eV for each Å by which the sheet's bonds lengthen in all, which can be most of a low barrier, and rev-vdW-DF2 a third of that. On the chalcogenides that turns the relaxations' noise into up to 0.01 eV, or all of helium's well. ", "definitions": "Energies count from the free, relaxed gas and the empty sheet, unless they say otherwise. The path runs from above the sheet to below it. A height is that of the gas's centre of mass over the sheet's middle plane, as that lies about the opening. A well is a minimum in which the gas is whole, and none of its atoms lies within 1.2 times their covalent radii's sum of one of the sheet's. A minimum that fails that test counts as bonded, but for a noble gas's. The energy that is simply called the well's is that of the lowest before the path's first hump, or where the faces are alike, of any deeper one after its last, whose mirror image would come first. One within the opening is any between the first and last humps, and can lie outside the sheet. The contacts are the shortest, and the tightest for the atoms' covalent radii, and needn't be whole shells. An element's widening is the mean move, away from the gas and within the sheet's plane, of its atom that is nearest to the gas and any up to 0.3 Å further. A tilt is the angle of the molecule's axis from the upward normal.", "empty_sheet": {"cell": "C60O6", "lattice_constant_A": 2.456, "faces_are_alike": true, "widest_straight_channel_radius_to_the_nuclei_A": 2.82, "buckling_A": 0.0, "cell_moment_muB": 0, "about": "It was relaxed from the lowest form that an earlier search, in our DFT code, had found from starts near the plain cut. One whose atoms have hopped to other sites could be lower.", "largest_move_as_the_opening_relaxed_A": 0.04}, "free_gas": {"bonds_A": ["H–H 0.742"], "moment_muB": 0}, "energies": {"top_over_the_free_gas_eV": {"r²SCAN+rVV10": 0.024, "HSE06+D3(BJ)": 0.01, "rev-vdW-DF2": 0.039, "RPBE+D3(0)": 0.03}, "well_over_the_free_gas_eV": {"r²SCAN+rVV10": -0.051, "HSE06+D3(BJ)": -0.07, "rev-vdW-DF2": -0.066, "RPBE+D3(0)": -0.075}, "top_over_the_well_eV": {"r²SCAN+rVV10": 0.074, "HSE06+D3(BJ)": 0.08, "rev-vdW-DF2": 0.105, "RPBE+D3(0)": 0.105}}, "agreement": {"top_over_the_free_gas": "The 4 functionals span 0.029 eV (121% of r²SCAN+rVV10's value), and agree on the sign.", "well_over_the_free_gas": "The 4 functionals span 0.024 eV (47% of r²SCAN+rVV10's value), and agree on the sign."}, "the_gas's_vibrations_per_cm": {"about": "Harmonic, with the sheet held still, and negative where imaginary. Those under about 100 are within the noise.", "free": [4417], "at_the_top": [-99, 310, 343, 359, 4441], "along_the_path": -152}, "what_zero_point_energy_would_add_to_the_top_eV": 0.07, "rates": {"about": "Passages a second through one opening, from the gas at 1 bar, by harmonic transition-state theory with no tunnelling: the prefactor times exp(−top/kT). The prefactor has the ideal gas's free energy, and its vibrations and zero-point energy, free and at the top, with the sheet held still and soft or imaginary modes taken as at least 50 cm⁻¹. It counts one saddle, however many alike there are, and assumes that the opening is empty, so it's rough, by a factor of ten or more. A method whose rate would exceed that at which the gas arrives at the channel is left out.", "at_25_C": {"the_gas's_entropy_J_per_mol_K": 130, "log10_of_arrivals_per_s": 9.4, "log10_of_the_prefactor_per_s": 7.0, "log10_of_the_rate_per_s": {"r²SCAN+rVV10": 6.6, "HSE06+D3(BJ)": 6.9, "rev-vdW-DF2": 6.4, "RPBE+D3(0)": 6.5}, "spread_in_decades": 0.5}, "at_400_C": {"the_gas's_entropy_J_per_mol_K": 154, "log10_of_arrivals_per_s": 9.3, "log10_of_the_prefactor_per_s": 7.7, "log10_of_the_rate_per_s": {"r²SCAN+rVV10": 7.5, "HSE06+D3(BJ)": 7.6, "rev-vdW-DF2": 7.4, "RPBE+D3(0)": 7.5}, "spread_in_decades": 0.2}}, "well_before_the_top": {"height_A": 1.91, "from_the_axis_A": 0.12, "tilt_degrees": 18, "own_bonds_A": ["H–H 0.743"], "closest_contacts_A": ["H to O 3.05", "H to O 3.06", "H to O 3.22", "H to O 3.25", "H to O 3.40", "H to O 3.41"], "bader_charge_e": 0.0, "largest_move_of_a_sheet_atom_A": 0.01, "cell_moment_muB": 0}, "top_of_the_path": {"height_A": 0.0, "from_the_axis_A": 0.0, "tilt_degrees": 87, "own_bonds_A": ["H–H 0.741"], "closest_contacts_A": ["H to O 2.49", "H to O 2.49", "H to O 2.54", "H to O 2.54", "H to O 2.81", "H to O 2.81"], "bader_charge_e": 0.01, "widening_A": {"O": 0.0}, "largest_move_of_a_sheet_atom_A": 0.0, "cell_moment_muB": 0, "energy_of_deforming_the_sheet_alone_eV": 0.0}, "path": {"about": "In r²SCAN+rVV10 on the quicker settings and the coarser mesh, with the smearing's entropy. Here energies count from the first image, in which the gas is already near the sheet, at about -0.02 eV from the free gas. The images include the saddles that were climbed. The others are only roughly relaxed, on springs, and can lie a few per cent over those. Of two humps that mirror each other only one was climbed.", "images_height_A": [3.22, 2.69, 2.17, 1.67, 1.32, 0.78, 0.0, -0.79, -1.31, -1.68, -2.17, -2.69, -3.22], "images_eV": [0.0, -0.01, -0.02, -0.01, -0.01, 0.02, 0.05, 0.02, -0.01, -0.02, -0.02, -0.01, 0.0], "images_tilt_degrees": [45, 45, 45, 40, 52, 47, 87, 53, 57, 46, 50, 50, 50], "saddles": [{"height_A": 0.0, "eV": 0.05}], "other_paths_tops_eV": [0.08]}, "structures": {"about": "Cartesian positions in Å, from r²SCAN+rVV10, of the guest and then of 24 of the sheet's atoms about its way.", "cell": [[14.737, 0.0, 0.0], [-7.368, 12.762, 0.0], [0.0, 0.0, 14.0]], "empty": ["C -1.21 3.51 0.00", "O 0.00 2.82 0.00", "C 2.43 -2.81 0.00", "C 3.66 -3.53 0.00", "O 2.45 -1.41 0.00", "O 2.45 1.41 0.00", "C 3.65 0.70 0.00", "C 1.21 3.51 0.00", "C 2.43 2.81 0.00", "C 3.65 -0.70 0.00", "C -3.66 -3.53 0.00", "C -4.89 -1.40 0.00", "C -4.89 1.40 0.00", "C -3.65 0.70 0.00", "C -1.23 -4.94 0.00", "C -2.43 -2.81 0.00", "C -1.21 -3.51 0.00", "C -3.65 -0.70 0.00", "O -2.45 -1.41 0.00", "O -2.45 1.41 0.00", "C -2.43 2.81 0.00", "C 1.23 -4.94 0.00", "O 0.00 -2.82 0.00", "C 1.21 -3.51 0.00"], "well_before_the_top": ["H 0.00 0.00 2.26", "H 0.11 0.21 1.55", "C -1.21 3.51 0.00", "O 0.00 2.82 0.00", "C 2.43 -2.81 0.00", "C 3.66 -3.53 0.00", "O 2.45 -1.41 -0.01", "O 2.45 1.41 -0.01", "C 3.65 0.70 0.00", "C 1.21 3.51 0.00", "C 2.43 2.81 0.00", "C 3.65 -0.70 0.00", "C -3.66 -3.53 0.00", "C -4.89 -1.40 0.00", "C -4.89 1.40 0.00", "C -3.65 0.70 0.00", "C -1.23 -4.94 0.00", "C -2.43 -2.81 0.00", "C -1.21 -3.51 0.00", "C -3.65 -0.70 0.00", "O -2.45 -1.41 -0.01", "O -2.45 1.41 -0.01", "C -2.43 2.81 0.00", "C 1.23 -4.94 0.00", "O 0.00 -2.82 -0.01", "C 1.21 -3.51 0.00"], "top_of_the_path": ["H -0.14 -0.34 0.02", "H 0.14 0.34 -0.02", "C -1.21 3.51 0.00", "O 0.00 2.83 0.00", "C 2.43 -2.81 0.00", "C 3.66 -3.53 0.00", "O 2.45 -1.41 0.00", "O 2.45 1.41 0.00", "C 3.65 0.70 0.00", "C 1.21 3.51 0.00", "C 2.43 2.81 0.00", "C 3.65 -0.70 0.00", "C -3.66 -3.53 0.00", "C -4.89 -1.40 0.00", "C -4.89 1.40 0.00", "C -3.65 0.70 0.00", "C -1.23 -4.94 0.00", "C -2.43 -2.81 0.00", "C -1.21 -3.51 0.00", "C -3.65 -0.70 0.00", "O -2.45 -1.41 0.00", "O -2.45 1.41 0.00", "C -2.43 2.81 0.00", "C 1.23 -4.94 0.00", "O 0.00 -2.83 0.00", "C 1.21 -3.51 0.00"]}, "run_times": ["r²SCAN+rVV10 relaxations of the perfect sheet's unit in VASP, at eight lattice constants (2 atoms): 292 s on 8 vCPUs (AMD EPYC).", "r²SCAN+rVV10 relaxation in VASP, with any trials of other spin states, 5 runs (66 to 68 atoms): 544 to 1,370 s each on 16 vCPUs (AMD EPYC).", "r²SCAN+rVV10 relaxation in VASP, with any trials of other spin states (2 atoms): 126 s on 8 vCPUs (AMD EPYC).", "a search for resting places and paths, by the learned potential PET-MAD-S 1.6 (68 atoms): 420 s on 8 vCPUs (AMD EPYC).", "r²SCAN+rVV10 relaxation of one image across its path, in VASP, 27 runs (68 atoms): 193 to 577 s each on 16 vCPUs (AMD EPYC, Intel Xeon).", "r²SCAN+rVV10 search for a saddle in VASP, with the guest's vibrations and any trials of other spin states there, 2 runs (68 atoms): 2,194 to 2,906 s each on 16 vCPUs (AMD EPYC).", "single points in VASP, with any trials of other spin states, by r²SCAN+rVV10, rev-vdW-DF2, RPBE+D3(0), 3 runs (66 to 68 atoms): 2,000 to 2,959 s each on 16 vCPUs (AMD EPYC).", "single points in VASP, with any trials of other spin states, by r²SCAN+rVV10, HSE06+D3(BJ), 3 runs (66 to 68 atoms): 1,277 to 1,606 s each on 32 vCPUs (AMD EPYC).", "single points in VASP, with any trials of other spin states, by r²SCAN+rVV10 (66 atoms): 406 s on 16 vCPUs (AMD EPYC).", "the guest's vibrations by finite differences, in r²SCAN+rVV10, in VASP (2 atoms): 444 s on 8 vCPUs (Intel Xeon).", "single points in VASP, with any trials of other spin states, by r²SCAN+rVV10, rev-vdW-DF2, RPBE+D3(0) (2 atoms): 145 s on 8 vCPUs (Intel Xeon).", "single points in VASP, with any trials of other spin states, by r²SCAN+rVV10, HSE06+D3(BJ) (2 atoms): 103 s on 8 vCPUs (Intel Xeon).", "single points in VASP, with any trials of other spin states, by r²SCAN+rVV10 (2 atoms): 59 s on 8 vCPUs (Intel Xeon)."]}